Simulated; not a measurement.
{"formula": "ZrO2", "space_group": "Pca2_1", "property": "lattice thermal conductivity", "of": {"temperature_K": 600}, "method": {"name": "the phonons' Boltzmann equation with three-phonon, four-phonon and isotope scattering, and wave-like tunnelling between branches, on forces from r²SCAN", "program": "The DFT code, phono3py 4.13 and FourPhonon 1.3, with our own scripts for the force constants", "known_error": "In our test of r²SCAN near 300 K on 7 crystals with such strongly damped phonons, it was typically a factor of 1.4 from the measured value, and mostly too low."}, "notes": ["The conductivity is a mean over directions, for the perfect lattice as it is at 0 K, whether or not that survives to this temperature.", "The force constants were fitted to the forces in 118 randomly displaced supercells, with Born charges found by perturbation theory with r²SCAN.", "The strongest bonds set the cubic forces' share, which says little of a loosely held atom.", "The carriers' medians are weighted by the heat that each mode carries, and that of the free path needn't be the product of the other two. These medians follow whichever modes still carry the heat, so more scattering can raise them.", "Branches are counted from the lowest at each wavevector.", "The phonons' mesh has 729 wavevectors, and a listed mode's share of the heat is that of all its equivalent wavevectors together. The modes nearest Γ also stand for the longer waves that the mesh misses, so their shares, and those of the lowest frequencies, depend on the mesh.", "Tunnelling between branches is in the conductivity, and is left out of the shares of the heat and of the medians. Tunnelling isn't calculated again for any figure in grains, with one isotope or without four-phonon scattering.", "The grains' walls are taken to scatter every phonon.", "Wavevectors q are in the reciprocal axes of the conventional cell.", "The remaining notes are on the crystal's structure and ground state.", "The gap in r²SCAN is typically 20 to 30% too narrow, by our tests."], "caution": "Some of these results are doubtful; see the notes after them.", "structure": {"cell": {"a": 5.287, "b": 5.073, "c": 5.098}, "sites": [["Zr", "4a", 0.0306, 0.2335, 0], ["O", "4a", 0.1341, 0.4322, 0.3584], ["O", "4a", 0.2294, 0.9636, 0.7512]], "relaxed_in": "r²SCAN", "starting_structure": "a calculated one from the Materials Project"}, "values": {"conductivity_W_per_m_K": 4.5, "conductivity_by_axis_W_per_m_K": {"a": 4.4, "b": 4.1, "c": 5.0}, "isotopically_pure_conductivity_W_per_m_K": 4.5, "conductivity_in_100_nm_grains_W_per_m_K": 3.8, "lattice_thermal_diffusivity_mm2_per_s": 1.3, "isochoric_heat_capacity_MJ_per_m3_K": 3.36, "heat_carriers": {"median_free_path_nm": 11, "median_speed_km_per_s": 3.6, "median_lifetime_ps": 2.8, "percent_of_heat_capacity_that_carries_half_the_heat": 1.0}, "frequency_below_which_heat_is_carried_cm-1": {"50%": 90, "90%": 361}, "percent_of_heat_by_frequency_cm-1": {"0 to 50": 19, "50 to 100": 37, "100 to 150": 15, "150 to 200": 10, "200 to 250": 5, "250 to 300": 3, "300 to 350": 2, "350 to 400": 2, "400 to 450": 3, "450 to 500": 2, "over 500": 4}, "percent_of_heat_by_branch": {"1": 22, "2": 29, "3": 17, "4": 2, "5": 2, "6": 3, "7 to 36": 24}, "modes_that_carry_the_most_heat": [{"branch": 3, "at": "q = (0, 0, 1/9)", "equivalent_wavevectors": 2, "frequency_cm-1": 58, "speed_km_per_s": 7.8, "lifetime_ps": 13, "percent_of_heat": 3.2}, {"branch": 2, "at": "q = (1/9, 0, 1/9)", "equivalent_wavevectors": 4, "frequency_cm-1": 46, "speed_km_per_s": 4.4, "lifetime_ps": 20, "percent_of_heat": 2.7}, {"branch": 2, "at": "q = (0, 1/9, 1/9)", "equivalent_wavevectors": 4, "frequency_cm-1": 45, "speed_km_per_s": 4.2, "lifetime_ps": 21, "percent_of_heat": 2.6}, {"branch": 3, "at": "q = (0, 1/9, 0)", "equivalent_wavevectors": 2, "frequency_cm-1": 59, "speed_km_per_s": 7.8, "lifetime_ps": 9.0, "percent_of_heat": 2.3}, {"branch": 2, "at": "q = (1/9, 1/9, 1/9)", "equivalent_wavevectors": 8, "frequency_cm-1": 54, "speed_km_per_s": 4.1, "lifetime_ps": 11, "percent_of_heat": 2.3}, {"branch": 2, "at": "q = (1/9, 1/9, 0)", "equivalent_wavevectors": 4, "frequency_cm-1": 44, "speed_km_per_s": 4.0, "lifetime_ps": 19, "percent_of_heat": 2.1}, {"branch": 1, "at": "q = (1/9, 1/9, 1/9)", "equivalent_wavevectors": 8, "frequency_cm-1": 51, "speed_km_per_s": 4.0, "lifetime_ps": 11, "percent_of_heat": 2.1}, {"branch": 3, "at": "q = (1/9, 0, 0)", "equivalent_wavevectors": 2, "frequency_cm-1": 54, "speed_km_per_s": 7.6, "lifetime_ps": 7.2, "percent_of_heat": 1.7}], "heat_capacity_weighted_anharmonic_linewidth_percent_of_frequency": 4.2, "cubic_forces_at_classical_thermal_displacements_percent_of_harmonic": 17, "four_phonon_percent_of_heat_carrying_phonons_scattering": 6, "tunnelling_percent_of_conductivity": 18}, "ground_state": {"method": "r²SCAN", "program": "dft", "energy_above_hull_meV_per_atom": 17, "magnetic_order": "none"}, "notes_on_the_results": {"notes": ["The conductivity would be 5% higher without four-phonon scattering, and unchanged in the relaxation-time approximation.", "Our own correction for the longest sound waves, which phono3py's mesh samples poorly, gives 11% of the conductivity.", "At 600 K its phonons are strongly damped. Heat then also shifts their frequencies, which is left out, and can change the value by a third or more.", "A separate calculation of its harmonic spectrum, by frozen waves, found no imaginary mode at its own wavevectors.", "The remaining notes are on the crystal's structure and ground state.", "The crystal lies 17 meV per atom above another structure of this formula, a measured one (COD 2300296) in space group P2_1/c."]}, "run_times": {"this_property": ["Drawing of randomly displaced supercells: 2 s on 4 vCPUs (AMD EPYC).", "r²SCAN single point, 40 runs: from 7 s (60 atoms, 2×2×2 k-mesh) to 17 s (60 atoms, 9 k-points) on 16 vCPUs, summing to 7.2 min.", "r²SCAN single point, 82 runs: from 9 s (36 atoms, 2×2×2 k-mesh) to 55 s (60 atoms, 6 k-points) on 4 vCPUs (AMD EPYC), summing to 34 min.", "r²SCAN DFPT permittivity and Born charges with their ground state (12 atoms, 72 k-points, 288-point k-mesh for the field's response in a reduced basis): 39 s on 16 vCPUs (AMD EPYC).", "phono3py and FourPhonon, phonon Boltzmann transport with three-phonon scattering and randomly sampled four-phonon processes, after a fit of force constants to given forces (12 atoms, 729 three-phonon q-points): 4.2 min on 16 vCPUs (AMD EPYC).", "Together these used 5.5 vCPU-hours."]}}